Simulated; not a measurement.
{"title": "CH₃* + H* → CH₄(g), at an atom of a step's edge and a top atom bonded to it (Si–CH₃ and C–H) on otherwise H-covered 4H-SiC(000-1) with bilayer steps", "sort": "recombinative desorption", "process": "epitaxy on 4H-SiC from the vapour, or its doping, pretreatment or contamination", "equation": "CH₃* + H* → CH₄(g)", "surface": "H-covered 4H-SiC(000-1) with bilayer steps: the face that ends in C, with a strip of the top bilayer, four zigzag chains wide, that runs along ⟨11-20⟩ and repeats every eight. The slab is two atomic layers thinner between the strips. The site is at the edge that ends in atoms with one dangling bond each. At the other edge, a top atom of Si is bonded to the lower terrace, and one of C bears two H. The terraces are far narrower than an off-axis wafer's, and only one of the polytype's two sorts of bilayer is on top. Each dangling bond bears H, except at the reacting site. The site is an atom of a step's edge and a top atom bonded to it (Si and C), of which the first bears CH₃ and the second H. In the equation, * marks a group on the surface.", "series": [{"series": "recombinative desorption, as the reaction changes (crystal: 4H-SiC; face: (000-1) with bilayer steps; cover of the other sites: H; site: an atom of a step's edge and a top atom bonded to it)", "what_changes": "the reaction", "here": "CH₃* + H* → CH₄(g), at an atom of a step's edge and a top atom bonded to it (Si–CH₃ and C–H)"}, {"series": "recombinative desorption, as the site changes (reaction: CH₃* + H* → CH₄(g); crystal: 4H-SiC; face: (000-1) with bilayer steps; cover of the other sites: H)", "what_changes": "the site", "here": "at an atom of a step's edge and a top atom bonded to it (Si–CH₃ and C–H)"}, {"series": "recombinative desorption, as the face changes (reaction: CH₃* + H* → CH₄(g); crystal: 4H-SiC; cover of the other sites: H; site: an atom of a step's edge and a top atom bonded to it)", "what_changes": "the face", "here": "(000-1) with bilayer steps, at an atom of a step's edge and a top atom bonded to it (Si–CH₃ and C–H)"}], "method": {"slab": "The slab has 6 atomic layers, and was built at the bulk's r²SCAN+rVV10 lattice constants. Its lowest two layers are held, as is the underside's ending of H. The top's reconstruction and cover were chosen, and weren't tested against others. For this record DFT relaxed all but the 96 held atoms of the slab's 235 (Si₈₀C₈₁H₇₄), in a periodic cell of 12.30 by 21.30 Å at 90° (2.62 nm²) that is 25 Å high.", "dft": "Plane-wave PAW DFT in our DFT code, with a cutoff of 510 eV (around which the plane waves fade out), the single k-point (0.25, 0.25), Gaussian smearing of 0.02 eV and a dipole correction. Each gas is one molecule in a box, at the same cutoff. Structures were converged on r²SCAN+rVV10's own forces, to 0.03 eV/Å unless a doubt says otherwise, by our optimiser, in which a learned potential only chooses the next point. Each energy is then a single point with a search for lower electronic states, magnetic ones included. The values in HSE06-D3(BJ), rev-vdW-DF2, RPBE and ωB97M-V are such single points on r²SCAN+rVV10's structures, and not those methods' own minima or saddles. RPBE has no dispersion term, so can put a state that dispersion binds, as it does a large adsorbed molecule, far too high.", "search": "Paths were searched with the potential PET-MAD (PET-MAD-S 1.6, learned from r²SCAN without spin), with D3(BJ) added. From 2 choices of reacting atoms it relaxed 95 poses with the bonds half made, tried to climb from 2 of them to saddles, and drove the bonds from 10 other starts, and found 12 paths, repeats included. One of the lowest paths was then tried in DFT. Each saddle has a negative curvature in DFT, and was followed down on both sides. A lower path, or another reaction altogether, may exist.", "zero_point_terms": "They are harmonic, from the vibrations of 13 atoms at and around the reacting bonds, with all the others held. Each is for r²SCAN+rVV10's own states, and needn't suit a method whose value is between others."}, "known_errors": ["This sort of step missed our check against measurements. Against 6 measured barriers to the desorption of H₂ from Si, Ge and diamond, and of HCl and HBr from Ge, with zero-point terms added and the lowest of our mechanisms for each, r²SCAN+rVV10 was off by 0.33 eV on average (15% of their mean size), and too high in 4. On the same structures the error was 0.34 eV (15%) in HSE06-D3(BJ), 0.43 eV (19%) in rev-vdW-DF2, 0.49 eV (21%) in RPBE. Of 8 differences over 0.3 eV between those cases, r²SCAN+rVV10 had the right sign in 8, and was off by 0.63 eV (39%) on average. Most of the references rest on desorption peaks with an assumed prefactor, and are uncertain by about 15%. The largest misses, on diamond, are each for one mechanism. ", "In 94 random steps of this kind, a second search with two to four times the tries found a path more than 0.1 eV lower, or one with no barrier, in 6, where barriers averaged 1.0 eV. Six slower ones hadn't ended, and neither search can find a mechanism that wasn't among its routes.", "On our structures, mostly of non-metals, VASP's single points repeated 133 of r²SCAN+rVV10's barriers to 0.008 eV on average (1% of their mean size), and 159 reaction energies to 0.012 eV (1%). A finer k-mesh moved such values by under 0.01 eV on average (under 1%), and by 0.17 eV at most.", "Energies are electronic ones, extrapolated to no smearing, with no zero-point, thermal or entropy terms and no spin–orbit coupling. They hold for this slab and coverage, and the slab's size wasn't varied for this case."], "reacting_bonds": {"site_and_mechanism": "the two groups join and leave", "bonds_to_form": ["C232–H231"], "bonds_to_break": ["Si19–C232", "C2–H231"]}, "outcome": "One saddle was found on the path.", "values": [{"quantity": "barrier", "definition": "The energy of the saddle less that of the surface before the step.", "eV": {"r²SCAN+rVV10": 3.38, "HSE06-D3(BJ)": 3.42, "rev-vdW-DF2": 3.28, "RPBE": 3.25, "ωB97M-V": 3.61}, "agreement": "The slab's 4 methods with dispersion span 0.33 eV, or 10% of r²SCAN+rVV10's value.", "zero_point_term_to_add_eV": {"r²SCAN+rVV10": -0.14}}, {"quantity": "reverse barrier", "definition": "The energy of the saddle less that of the path's end.", "eV": {"r²SCAN+rVV10": 0.99, "HSE06-D3(BJ)": 0.97, "rev-vdW-DF2": 1.04, "RPBE": 1.3, "ωB97M-V": 1.13}, "agreement": "The slab's 4 methods with dispersion span 0.16 eV, or 16% of r²SCAN+rVV10's value.", "zero_point_term_to_add_eV": {"r²SCAN+rVV10": -0.08}}, {"quantity": "reaction energy", "definition": "The energy of the products apart less that of the surface before the step. It's negative where the step releases energy. The surface after is the lowest of 2 relaxed forms.", "eV": {"r²SCAN+rVV10": 2.57, "HSE06-D3(BJ)": 2.67, "rev-vdW-DF2": 2.41, "RPBE": 1.85, "ωB97M-V": 2.71}, "agreement": "The slab's 4 methods with dispersion agree on the sign, and span 0.30 eV, or 12% of r²SCAN+rVV10's value. RPBE, without dispersion, has the same sign as r²SCAN+rVV10.", "zero_point_term_to_add_eV": {"r²SCAN+rVV10": -0.09}}, {"quantity": "reaction energy before anything leaves", "definition": "The energy of the path's end less that of the surface before the step.", "eV": {"r²SCAN+rVV10": 2.39, "HSE06-D3(BJ)": 2.44, "rev-vdW-DF2": 2.24, "RPBE": 1.95, "ωB97M-V": 2.49}, "agreement": "The slab's 4 methods with dispersion agree on the sign, and span 0.25 eV, or 10% of r²SCAN+rVV10's value. RPBE, without dispersion, has the same sign as r²SCAN+rVV10.", "zero_point_term_to_add_eV": {"r²SCAN+rVV10": -0.06}}, {"quantity": "desorption energy of what leaves", "definition": "The energy of the products apart less that of the path's end. It includes the surface's relaxation afterwards, and no barrier to it was searched for.", "eV": {"r²SCAN+rVV10": 0.18, "HSE06-D3(BJ)": 0.23, "rev-vdW-DF2": 0.17, "RPBE": -0.1, "ωB97M-V": 0.22}, "agreement": "The slab's 4 methods with dispersion agree on the sign, and span 0.06 eV, or 33% of r²SCAN+rVV10's value. RPBE, without dispersion, has the opposite sign to r²SCAN+rVV10.", "zero_point_term_to_add_eV": {"r²SCAN+rVV10": -0.03}}], "rate_constants": {"about": "log₁₀ of rates in s⁻¹ over one saddle at one site, by harmonic transition-state theory. Each takes its method's energies, and r²SCAN+rVV10's quantum vibrations of the atoms that the zero-point terms cover, with those under 50 cm⁻¹ raised to that. The spread is that of the methods with dispersion. It isn't the whole error, since tunnelling, other paths, anharmonic motion and the other atoms' entropy are left out. None is given where a barrier is too low for the theory, or from a molecule that the method binds by under 3kT. They haven't been checked against measurements, and aren't rates of growth or etching.", "tables": [{"of": "From the surface before the step over the saddle.", "rates": [{"celsius": 1100, "log10_per_second": {"r²SCAN+rVV10": 1.6, "HSE06-D3(BJ)": 1.4, "rev-vdW-DF2": 1.9, "RPBE": 2.0, "ωB97M-V": 0.7}, "spread_in_decades": 1.2}, {"celsius": 1350, "log10_per_second": {"r²SCAN+rVV10": 3.4, "HSE06-D3(BJ)": 3.3, "rev-vdW-DF2": 3.7, "RPBE": 3.8, "ωB97M-V": 2.7}, "spread_in_decades": 1.0}, {"celsius": 1600, "log10_per_second": {"r²SCAN+rVV10": 4.8, "HSE06-D3(BJ)": 4.7, "rev-vdW-DF2": 5.1, "RPBE": 5.1, "ωB97M-V": 4.2}, "spread_in_decades": 0.9}]}]}, "states": {"about": "All of these are r²SCAN+rVV10's, unless a key names another method. An atom's number is its place in the cell, and a bonded neighbour is any atom within about 1.3 times the sum of the covalent radii, which at a saddle can be a mere contact. Energies count from the surface before the step, with any arriving gas far away. An imaginary wavenumber is from DFT's curvature along a direction that the optimiser's model gave, so its size is a lower limit. Stiff vibrations are the harmonic ones above 1300 cm⁻¹, of the atoms around the reacting bonds alone. A slab's gap and edges are those of the whole thin slab at its k-points, surface states and underside included, so they aren't the material's own. Those points omit Γ, so they can overstate even the slab's gap, and serve only to compare states. Where a molecule has no bound empty level, its LUMO is a state of its box. The dipole is the whole cell's, and is positive where its positive end is on top.", "in_order": [{"state": "the surface before the step", "is": "a minimum", "energy_eV": 0.0, "lengths_Å": {"C232–H231": 3.04, "Si19–C232": 1.89, "C2–H231": 1.1}, "stiff_vibrations_per_cm": [1448, 1458, 2132, 2997, 2997, 3013, 3097, 3137], "bonded_neighbours_Å": {"C2": "H231 1.10, Si18 1.87, Si19 1.87, Si22 1.87", "Si19": "C3 1.87, C2 1.87, C232 1.89, C47 1.91", "H231": "C2 1.10", "C232": "H235 1.09, H233 1.09, H234 1.10, Si19 1.89"}, "bader_charges_e": {"C2": -2.19, "Si19": 2.9, "H231": 0.0, "C232": -0.72}, "gap_eV": {"r²SCAN+rVV10": 3.29, "HSE06-D3(BJ)": 3.89}, "band_edges_from_the_vacuum_eV": {"r²SCAN+rVV10": {"highest_filled": -4.52, "lowest_empty": -1.23}, "HSE06-D3(BJ)": {"highest_filled": -4.92, "lowest_empty": -1.03}}, "dipole_e_Å": 2.52}, {"state": "the path's start", "is": "a minimum", "energy_eV": 0.0, "lengths_Å": {"C232–H231": 3.04, "Si19–C232": 1.89, "C2–H231": 1.1}}, {"state": "the saddle", "is": "a saddle", "energy_eV": 3.38, "lengths_Å": {"C232–H231": 1.33, "Si19–C232": 2.15, "C2–H231": 1.63}, "angles_deg": {"Si19–C232–H231": 53, "C2–H231–C232": 150}, "imaginary_wavenumber_per_cm": 1284, "stiff_vibrations_per_cm": [1433, 1458, 1697, 2096, 2992, 3023, 3073, 3149], "bonded_neighbours_Å": {"C2": "Si19 1.79, Si18 1.82, Si22 1.84", "Si19": "H231 1.71, C2 1.79, C3 1.84, C47 1.86, C232 2.15", "H231": "C232 1.33, Si19 1.71", "C232": "H234 1.09, H235 1.09, H233 1.10, H231 1.33, Si19 2.15"}, "bader_charges_e": {"C2": -2.71, "Si19": 2.88, "H231": 0.22, "C232": -0.54}, "gap_eV": {"r²SCAN+rVV10": 3.23, "HSE06-D3(BJ)": 3.8}, "dipole_e_Å": 2.46}, {"state": "the path's end", "is": "a minimum", "energy_eV": 2.39, "lengths_Å": {"C232–H231": 1.09, "Si19–C232": 3.51, "C2–H231": 3.01}, "bonded_neighbours_Å": {"C2": "Si19 1.74, Si18 1.82, Si22 1.85", "Si19": "C2 1.74, C3 1.82, C47 1.83", "H231": "C232 1.09", "C232": "H234 1.09, H235 1.09, H231 1.09, H233 1.09"}, "bader_charges_e": {"C2": -2.78, "Si19": 2.73, "H231": 0.02, "C232": -0.01}, "gap_eV": {"r²SCAN+rVV10": 2.24, "HSE06-D3(BJ)": 2.9}, "dipole_e_Å": 2.32}, {"state": "the surface after the step", "is": "a minimum", "stiff_vibrations_per_cm": [2124, 3044], "bonded_neighbours_Å": {"C2": "Si19 1.74, Si18 1.82, Si22 1.85", "Si19": "C2 1.74, C3 1.83, C47 1.83"}, "bader_charges_e": {"C2": -2.78, "Si19": 2.72}, "gap_eV": {"r²SCAN+rVV10": 2.13, "HSE06-D3(BJ)": 2.8}, "band_edges_from_the_vacuum_eV": {"r²SCAN+rVV10": {"highest_filled": -4.41, "lowest_empty": -2.27}, "HSE06-D3(BJ)": {"highest_filled": -4.8, "lowest_empty": -2.0}}, "dipole_e_Å": 2.28}, {"state": "the leaving gas", "is": "a molecule of CH₄", "lengths_Å": {"C232–H231": 1.09}, "bonded_neighbours_Å": {"H231": "C232 1.09", "C232": "H234 1.09, H235 1.09, H231 1.09, H233 1.09"}, "bader_charges_e": {"H231": -0.01, "C232": 0.02}, "homo_lumo_gap_eV": {"r²SCAN+rVV10": 9.74, "HSE06-D3(BJ)": 10.18}}]}, "structures": {"about": "Positions in Å of the reacting groups and the atoms that hold them, with the vacuum along +z. The slab is periodic in its plane, so two bonded atoms may be printed a cell apart. The minima and saddles are r²SCAN+rVV10's.", "the path's start": "C2 4.60 9.75 13.12; C3 7.70 9.75 13.12; Si18 3.07 8.88 12.51; Si19 6.15 8.86 12.57; Si22 4.61 11.52 12.52; C47 6.15 8.86 10.67; H231 4.58 9.77 14.22; C232 6.16 7.25 13.57; H233 7.07 6.67 13.47; H234 6.11 7.59 14.61; H235 5.30 6.60 13.41", "the saddle": "C2 4.60 9.75 13.14; C3 7.68 9.75 13.11; Si18 3.10 8.90 12.53; Si19 6.10 9.05 12.48; Si22 4.60 11.50 12.58; C47 6.16 8.85 10.64; H231 5.29 8.47 13.87; C232 6.00 7.35 13.79; H233 6.51 6.80 12.98; H234 6.70 7.41 14.63; H235 5.13 6.74 14.04", "the path's end": "C2 4.60 9.72 13.16; C3 7.69 9.72 13.12; Si18 3.11 8.89 12.53; Si19 6.09 9.19 12.43; Si22 4.61 11.48 12.57; C47 6.16 8.87 10.62; H231 5.37 7.18 14.57; C232 5.98 6.29 14.41; H233 6.35 6.27 13.39; H234 6.83 6.31 15.09; H235 5.38 5.40 14.59"}, "run_times": ["relaxations with the learned potential PET-MAD and D3(BJ) (235 atoms): 72 s on 8 vCPUs (Intel Xeon).", "search for the step's paths with the learned potential PET-MAD and D3(BJ) (235 atoms): 1,717 s on 16 vCPUs (AMD EPYC).", "r²SCAN+rVV10 relaxation in our DFT code, with the learned potential PET-MAD choosing the steps, 3 runs (230 to 235 atoms): 80 to 152 s each on 16 vCPUs (AMD EPYC, Intel Xeon).", "r²SCAN+rVV10 single point in our DFT code, with a search for lower electronic states, 7 runs (230 to 235 atoms): 156 to 388 s each on 16 vCPUs (AMD EPYC, Intel Xeon).", "r²SCAN+rVV10 search for saddles and their ends in our DFT code, with the learned potential PET-MAD choosing the steps (235 atoms): 1,933 s on 16 vCPUs (AMD EPYC).", "r²SCAN+rVV10 relaxation of a molecule in our DFT code, with the learned potential PET-MAD choosing the steps (5 atoms): 28 s on 8 vCPUs (AMD EPYC 9755).", "r²SCAN+rVV10 single point of a molecule in our DFT code, with a search for lower electronic states (5 atoms): 33 s on 8 vCPUs (AMD EPYC 9755).", "rev-vdW-DF2 single point of a molecule in our DFT code, with a search for lower electronic states (5 atoms): 20 s on 8 vCPUs (AMD EPYC 9755).", "RPBE single point of a molecule in our DFT code, with a search for lower electronic states (5 atoms): 14 s on 8 vCPUs (AMD EPYC 9755).", "HSE06-D3(BJ) single point of a molecule in our DFT code, with a search for lower electronic states (5 atoms): 24 s on 8 vCPUs (AMD EPYC 9755).", "ωB97M-V single point of a molecule in our DFT code, with a search for lower electronic states (5 atoms): 62 s on 8 vCPUs (AMD EPYC 9755).", "rev-vdW-DF2 single point in our DFT code, with a search for lower electronic states (235 atoms): 144 s on 16 vCPUs (AMD EPYC).", "RPBE single point in our DFT code, with a search for lower electronic states (235 atoms): 85 s on 16 vCPUs (AMD EPYC).", "HSE06-D3(BJ) single point in our DFT code, with a search for lower electronic states (235 atoms): 2,698 s on 16 vCPUs (Intel Xeon).", "a run of our DFT code that needed more memory, 2 runs (230 to 235 atoms): 1,320 to 1,767 s each on 16 vCPUs (AMD EPYC, Intel Xeon).", "ωB97M-V single point in our DFT code, with a search for lower electronic states (235 atoms): 4,211 s on 32 vCPUs (AMD EPYC 9755).", "rev-vdW-DF2 single points on 3 structures in our DFT code, with a search for lower electronic states (235 atoms): 439 s on 16 vCPUs (Intel Xeon).", "RPBE single points on 3 structures in our DFT code, with a search for lower electronic states (235 atoms): 466 s on 16 vCPUs (AMD EPYC 9755).", "HSE06-D3(BJ) single points on 3 structures in our DFT code, with a search for lower electronic states (235 atoms): 3,001 s on 16 vCPUs (AMD EPYC).", "ωB97M-V single points on 3 structures in our DFT code, with a search for lower electronic states (235 atoms): 6,084 s on 32 vCPUs (Intel Xeon).", "r²SCAN+rVV10 force constants by finite differences in our DFT code, 4 runs (230 to 235 atoms): 1,429 to 2,946 s each on 16 vCPUs (AMD EPYC, AMD EPYC 9755).", "r²SCAN+rVV10 force constants by finite differences in our DFT code (5 atoms): 180 s on 8 vCPUs (AMD EPYC 9755)."]}